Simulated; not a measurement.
{"formula": "NiCuAs", "space_group": "P4/nmm", "property": "Bader charges", "method": {"name": "r²SCAN, with Bader's analysis of the density", "program": "our DFT code", "known_error": "In our tests on over 100 crystals, our DFT code's and VASP's mean charges of an element differed by 0.01 e in the median, and by about 0.3 e at most, in perchlorates, where our DFT code's match a calculation with all the electrons."}, "notes": ["A Bader charge is not an oxidation state: in a salt it's usually smaller, and in an alloy it also counts how the atoms share the space.", "Our own script averages the atoms' charges, and gives any maximum of the density on a bond between two like atoms of a non-metal or metalloid to those atoms.", "Electrons between the atoms, as in an electride, count as an atom's unless the density has a maximum there."], "structure": {"origin_choice": 2, "cell": {"a": 3.738, "c": 5.693}, "sites": [["Ni", "2a", 0.75, 0.25, 0], ["Cu", "2c", 0.25, 0.25, 0.3093], ["As", "2c", 0.25, 0.25, 0.7332]], "relaxed_in": "r²SCAN", "starting_structure": "a calculated one from the Alexandria database"}, "values": {"mean_charges_e": {"Ni": 0.07, "Cu": 0.28, "As": -0.34}, "mean_basin_volumes_Å3": {"Ni": 10.5, "Cu": 11.9, "As": 17.4}}, "ground_state": {"method": "r²SCAN", "program": "our DFT code", "energy_above_hull_meV_per_atom": 67, "magnetic_order": "none"}, "run_times": {"this_property": ["Our DFT code, r²SCAN single point with Bader charges (6 atoms, 1,210 k-points): 22 s on 4 vCPUs (AMD EPYC)."]}}